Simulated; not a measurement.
{"series": "decomposition of an adsorbed fragment, as the site changes (reaction: SiH₃* → SiH₂* + H*; crystal: Si; face: (001)-2×1; cover of the other sites: none; other atom's group: H)", "what_changes": "the site", "about": "These values are gathered from the members' own records, and the series may have further members that aren't given here. A pair of members is compared in the methods that have both. The methods disagree on it if two put it in opposite orders, each by more than any stated margin, and it's otherwise too close to tell if one is within that margin. Signs are counted likewise. A percentage is null where the mean size is within the margin. Agreement between methods doesn't show that they're right.", "quantities": [{"quantity": "the barrier from the lowest earlier minimum on the surface to the saddle, in eV", "methods_and_checks": ["Plane-wave PAW DFT on slabs in the DFT code, with no zero-point terms. A learned potential proposed the structures, r²SCAN+rVV10 converged them, and any other method is a single point on those. This sort of step missed our check against measurements. Against a barrier that we estimated from the measured lifetime of SiH₃ on Si(001) and an assumed prefactor, with zero-point terms added and the lowest of our mechanisms, r²SCAN+rVV10 was 0.34 eV too low (36% of its size). On the same structures the error was 0.34 eV (37%) in HSE06-D3(BJ), 0.53 eV (56%) in rev-vdW-DF2, 0.40 eV (43%) in RPBE. RPBE has no dispersion term, so can put a state that dispersion binds, as it does a large adsorbed molecule, far too high. The methods' agreement is therefore also counted without it."], "members": [{"member": "at neighbouring atoms of two dimers in one row (Si–SiH₃ and Si–H)", "note": "Its own record lists a doubt.", "r²SCAN+rVV10": 0.63, "HSE06-D3(BJ)": 0.63, "rev-vdW-DF2": 0.45, "RPBE": 0.58}, {"member": "at the two atoms of one dimer (Si–SiH₃ and Si–H)", "note": "Its own record lists a doubt. In one of its states a bare dimer is flat, and the methods disagree on what that costs.", "r²SCAN+rVV10": 0.84, "HSE06-D3(BJ)": 0.94, "rev-vdW-DF2": 0.98, "RPBE": 1.14}], "agreement": {"margin": 0.03, "all methods but RPBE": {"on_each_member's_sign": {"agree": 2, "disagree": 0}, "on_each_pair's_order": {"agree": 1, "disagree": 0}}, "all methods": {"on_each_member's_sign": {"agree": 2, "disagree": 0}, "on_each_pair's_order": {"agree": 1, "disagree": 0}}, "HSE06-D3(BJ) against r²SCAN+rVV10": {"on_each_member's_sign": {"agree": 2, "disagree": 0}, "on_each_pair's_order": {"agree": 1, "disagree": 0}, "mean_difference": 0.05, "mean_absolute_difference_as_percent_of_the_mean_size": 6.8, "mean_absolute_difference_in_changes_between_members_as_percent_of_their_mean_size": 47.6}, "rev-vdW-DF2 against r²SCAN+rVV10": {"on_each_member's_sign": {"agree": 2, "disagree": 0}, "on_each_pair's_order": {"agree": 1, "disagree": 0}, "mean_difference": -0.02, "mean_absolute_difference_as_percent_of_the_mean_size": 21.8, "mean_absolute_difference_in_changes_between_members_as_percent_of_their_mean_size": 152.4}, "RPBE against r²SCAN+rVV10": {"on_each_member's_sign": {"agree": 2, "disagree": 0}, "on_each_pair's_order": {"agree": 1, "disagree": 0}, "mean_difference": 0.125, "mean_absolute_difference_as_percent_of_the_mean_size": 23.8, "mean_absolute_difference_in_changes_between_members_as_percent_of_their_mean_size": 166.7}}}, {"quantity": "the largest rise on the whole way from the reactants to the products, any desorption included, in eV", "methods_and_checks": ["Plane-wave PAW DFT on slabs in the DFT code, with no zero-point terms. A learned potential proposed the structures, r²SCAN+rVV10 converged them, and any other method is a single point on those. This sort of step missed our check against measurements. Against a barrier that we estimated from the measured lifetime of SiH₃ on Si(001) and an assumed prefactor, with zero-point terms added and the lowest of our mechanisms, r²SCAN+rVV10 was 0.34 eV too low (36% of its size). On the same structures the error was 0.34 eV (37%) in HSE06-D3(BJ), 0.53 eV (56%) in rev-vdW-DF2, 0.40 eV (43%) in RPBE. RPBE has no dispersion term, so can put a state that dispersion binds, as it does a large adsorbed molecule, far too high. The methods' agreement is therefore also counted without it."], "members": [{"member": "at neighbouring atoms of two dimers in one row (Si–SiH₃ and Si–H)", "note": "Its own record lists a doubt.", "r²SCAN+rVV10": 0.63, "HSE06-D3(BJ)": 0.63, "rev-vdW-DF2": 0.45, "RPBE": 0.58}, {"member": "at the two atoms of one dimer (Si–SiH₃ and Si–H)", "note": "Its own record lists a doubt. In one of its states a bare dimer is flat, and the methods disagree on what that costs.", "r²SCAN+rVV10": 0.84, "HSE06-D3(BJ)": 0.94, "rev-vdW-DF2": 0.98, "RPBE": 1.14}], "agreement": {"margin": 0.03, "all methods but RPBE": {"on_each_member's_sign": {"agree": 2, "disagree": 0}, "on_each_pair's_order": {"agree": 1, "disagree": 0}}, "all methods": {"on_each_member's_sign": {"agree": 2, "disagree": 0}, "on_each_pair's_order": {"agree": 1, "disagree": 0}}, "HSE06-D3(BJ) against r²SCAN+rVV10": {"on_each_member's_sign": {"agree": 2, "disagree": 0}, "on_each_pair's_order": {"agree": 1, "disagree": 0}, "mean_difference": 0.05, "mean_absolute_difference_as_percent_of_the_mean_size": 6.8, "mean_absolute_difference_in_changes_between_members_as_percent_of_their_mean_size": 47.6}, "rev-vdW-DF2 against r²SCAN+rVV10": {"on_each_member's_sign": {"agree": 2, "disagree": 0}, "on_each_pair's_order": {"agree": 1, "disagree": 0}, "mean_difference": -0.02, "mean_absolute_difference_as_percent_of_the_mean_size": 21.8, "mean_absolute_difference_in_changes_between_members_as_percent_of_their_mean_size": 152.4}, "RPBE against r²SCAN+rVV10": {"on_each_member's_sign": {"agree": 2, "disagree": 0}, "on_each_pair's_order": {"agree": 1, "disagree": 0}, "mean_difference": 0.125, "mean_absolute_difference_as_percent_of_the_mean_size": 23.8, "mean_absolute_difference_in_changes_between_members_as_percent_of_their_mean_size": 166.7}}}, {"quantity": "the reaction energy, in eV", "methods_and_checks": ["Plane-wave PAW DFT on slabs in the DFT code, with no zero-point terms. A learned potential proposed the structures, r²SCAN+rVV10 converged them, and any other method is a single point on those. This sort of step missed our check against measurements. Against a barrier that we estimated from the measured lifetime of SiH₃ on Si(001) and an assumed prefactor, with zero-point terms added and the lowest of our mechanisms, r²SCAN+rVV10 was 0.34 eV too low (36% of its size). On the same structures the error was 0.34 eV (37%) in HSE06-D3(BJ), 0.53 eV (56%) in rev-vdW-DF2, 0.40 eV (43%) in RPBE. RPBE has no dispersion term, so can put a state that dispersion binds, as it does a large adsorbed molecule, far too high. The methods' agreement is therefore also counted without it."], "members": [{"member": "at neighbouring atoms of two dimers in one row (Si–SiH₃ and Si–H)", "note": "Its own record lists a doubt.", "r²SCAN+rVV10": -0.93, "HSE06-D3(BJ)": -0.87, "rev-vdW-DF2": -0.91, "RPBE": -0.85}, {"member": "at the two atoms of one dimer (Si–SiH₃ and Si–H)", "note": "Its own record lists a doubt. In one of its states a bare dimer is flat, and the methods disagree on what that costs.", "r²SCAN+rVV10": -0.9, "HSE06-D3(BJ)": -0.84, "rev-vdW-DF2": -0.76, "RPBE": -0.67}], "agreement": {"margin": 0.03, "all methods but RPBE": {"on_each_member's_sign": {"agree": 2, "disagree": 0}, "on_each_pair's_order": {"agree": 0, "disagree": 0, "too_close_to_tell": 1}}, "all methods": {"on_each_member's_sign": {"agree": 2, "disagree": 0}, "on_each_pair's_order": {"agree": 0, "disagree": 0, "too_close_to_tell": 1}}, "HSE06-D3(BJ) against r²SCAN+rVV10": {"on_each_member's_sign": {"agree": 2, "disagree": 0}, "on_each_pair's_order": {"agree": 0, "disagree": 0, "too_close_to_tell": 1}, "mean_difference": 0.06, "mean_absolute_difference_as_percent_of_the_mean_size": 6.6, "mean_absolute_difference_in_changes_between_members_as_percent_of_their_mean_size": 0.0}, "rev-vdW-DF2 against r²SCAN+rVV10": {"on_each_member's_sign": {"agree": 2, "disagree": 0}, "on_each_pair's_order": {"agree": 0, "disagree": 0, "too_close_to_tell": 1}, "mean_difference": 0.08, "mean_absolute_difference_as_percent_of_the_mean_size": 8.7, "mean_absolute_difference_in_changes_between_members_as_percent_of_their_mean_size": 400.0}, "RPBE against r²SCAN+rVV10": {"on_each_member's_sign": {"agree": 2, "disagree": 0}, "on_each_pair's_order": {"agree": 0, "disagree": 0, "too_close_to_tell": 1}, "mean_difference": 0.155, "mean_absolute_difference_as_percent_of_the_mean_size": 16.9, "mean_absolute_difference_in_changes_between_members_as_percent_of_their_mean_size": 500.0}}}]}